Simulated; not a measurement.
{"formula": "C30H30Gd2N2O16", "space_group": "P-1", "property": "relaxed structure and formation energy", "method": {"name": "r²SCAN+rVV10", "program": "dft", "known_error": "On molecular and organic crystals with hydrogen in our tests, none with a Hubbard U, it put 14 formation energies 0.1 eV per atom below their measured enthalpies, and made volumes 5% too small, on average. Its competing phases and elements may have used any of our builds. Put on one zero, their energies agreed within 0.13 meV per atom in nine of ten, but about one magnetic run in fifty ended in another state."}, "notes": ["The hull is built from a list of measured and predicted phases of these elements, in the same method. Most of those were relaxed by a learned potential and then loosely by DFT, which in a few left the potential's cell as it was.", "The formula unit of a net moment is GdC₁₅O₈NH₁₅.", "The formation energy leaves out zero-point energy, which matters with so much hydrogen.", "An organic compound can lie far above the hull and still keep, since its bonds change only over high barriers.", "The groups are judged by their atoms' distances, and leave out bonds to metals.", "A label such as H1 counts that element's sites, in the structure's order.", "Our list of phases has no other structure of this formula, so none was compared.", "The gap in r²SCAN+rVV10 is typically 20 to 30% too narrow, by our tests.", "r²SCAN+rVV10 can choose the wrong magnetic order, or give one to a crystal that really has none."], "caution": "Some of these results are doubtful; see the notes after them.", "values": {"formation_energy_eV_per_atom": -0.653, "energy_above_hull_meV_per_atom": 147, "cohesive_energy_eV_per_atom": 5.22, "band_gap_eV": 3.47, "gap_is_direct": false, "least_direct_gap_eV": 3.51, "density_g_per_cm3": 2.08, "volume_Å3_per_atom": 9.88, "magnetic_order": "ferromagnetic", "kind_of_order_is_decided_in_this_method": false, "net_moment_μB_per_formula_unit": 7.0, "covalent_groups_of_non_metals_per_formula_unit": {"C3H7NO": 2, "C8H4O4": 3, "H2O": 2}, "dimensions_of_bonding": 3, "is_polar": false, "nearest_neighbours_Å": {"H–O": 0.98, "H–C": 1.08, "C–O": 1.25, "N–C": 1.32, "C–C": 1.38, "Gd–O": 2.36}, "neighbours": {"N": "3 C (1 at 1.32, 1 at 1.45 and 1 at 1.46 Å)", "H1, H2, H3, H4, H6, H7, H9, H10, H11, H12, H13, H14 and H15": "1 C at 1.08 to 1.10 Å", "H5 and H8": "1 O at 0.98 to 0.99 Å, facing 1 O at 1.70 to 1.74 Å (O–H···O 167 to 175°)", "Gd": "9 O at 2.36 to 2.69 Å", "C1 and C9": "3 H at 1.09 Å and 1 N at 1.45 to 1.46 Å", "C2, C3, C5, C7, C13 and C15": "1 H at 1.08 Å and 2 C at 1.38 to 1.40 Å (C–C–C 119 to 120°)", "C4, C6 and C14": "3 C at 1.39 to 1.49 Å", "C8, C11 and C12": "2 O at 1.26 to 1.28 Å (121° apart) and 1 C at 1.48 to 1.49 Å", "C10": "1 H at 1.10 Å, 1 O at 1.25 Å and 1 N at 1.32 Å (O–C–N 123°)", "O1, O3, O4, O5, O6 and O7": "1 C at 1.25 to 1.28 Å and 1 Gd at 2.36 to 2.47 Å", "O2": "2 H at 0.98 and 0.99 Å (108° apart) and 1 Gd at 2.37 Å", "O8": "1 C at 1.28 Å and 2 Gd at 2.45 and 2.69 Å"}, "shortest_distances_of_other_pairs_Å": {"Gd–C": 2.79}, "lowest_mixture_of_other_formulas": [{"formula": "C", "share_of_atoms": 0.369}, {"formula": "H2O", "space_group": "R-3", "share_of_atoms": 0.263, "formation_energy_eV_per_atom": -1.067, "structure_is_from": "the Materials Project"}, {"formula": "Gd(OH)3", "space_group": "P6_3/m", "share_of_atoms": 0.175, "formation_energy_eV_per_atom": -2.112, "structure_is_from": "the Materials Project"}, {"formula": "(NH4)2CO3·H2O", "space_group": "Pnma", "share_of_atoms": 0.106, "formation_energy_eV_per_atom": -0.855, "structure_is_from": "OQMD"}, {"formula": "NH3·H2O", "space_group": "Pbca", "share_of_atoms": 0.087, "formation_energy_eV_per_atom": -0.675}], "energy_above_that_mixture_meV_per_atom": 147}, "structure": {"cell": {"a": 8.661, "b": 10.228, "c": 10.666, "alpha": 62.43, "beta": 70.75, "gamma": 82.2}, "sites": [["N", "2i", 0.1371, 0.2311, 0.2807], ["H", "2i", 0.1028, 0.8494, 0.6139], ["H", "2i", 0.0447, 0.3192, 0.8995], ["H", "2i", 0.0072, 0.129, 0.5092], ["H", "2i", 0.0607, 0.6947, 0.5939], ["H", "2i", 0.0757, 0.4054, 0.6161], ["H", "2i", 0.0738, 0.1427, 0.1619], ["H", "2i", 0.1341, 0.1522, 0.7313], ["H", "2i", 0.2273, 0.4108, 0.6675], ["H", "2i", 0.2855, 0.1812, 0.1096], ["H", "2i", 0.2385, 0.6354, 0.9681], ["H", "2i", 0.2885, 0.9563, 0.8874], ["H", "2i", 0.1938, 0.0256, 0.2773], ["H", "2i", 0.3524, 0.3507, 0.156], ["H", "2i", 0.4665, 0.742, 0.6974], ["H", "2i", 0.5221, 0.9457, 0.7446], ["Gd", "2i", 0.3688, 0.5648, 0.3433], ["C", "2i", -0.014, 0.2021, 0.4028], ["C", "2i", 0.0229, 0.3991, 0.9429], ["C", "2i", 0.0761, 0.0852, 0.8488], ["C", "2i", 0.0868, 0.8904, 0.0861], ["C", "2i", 0.1336, 0.5776, 0.9815], ["C", "2i", 0.1563, 0.4758, 0.9244], ["C", "2i", 0.1621, 0.9764, 0.935], ["C", "2i", 0.1797, 0.7693, 0.1751], ["C", "2i", 0.1744, 0.1398, 0.2034], ["C", "2i", 0.2425, 0.3316, 0.2512], ["C", "2i", 0.3237, 0.4461, 0.8466], ["C", "2i", 0.4395, 0.7669, 0.4411], ["C", "2i", 0.483, 0.8548, 0.6112], ["C", "2i", 0.4718, 0.8863, 0.4726], ["C", "2i", 0.5121, 0.9681, 0.6379], ["O", "2i", 0.1097, 0.6889, 0.3124], ["O", "2i", 0.1799, 0.4566, 0.5848], ["O", "2i", 0.2191, 0.4009, 0.3258], ["O", "2i", 0.3255, 0.7477, 0.1131], ["O", "2i", 0.3419, 0.3624, 0.7839], ["O", "2i", 0.3755, 0.8008, 0.3405], ["O", "2i", 0.4455, 0.5047, 0.8422], ["O", "2i", 0.4752, 0.6337, 0.5156]], "relaxed_in": "r²SCAN+rVV10", "before_relaxation": {"source": "a measured one from the Crystallography Open Database", "space_group": "P-1", "cell": {"a": 8.607, "b": 10.156, "c": 11.161, "alpha": 65.26, "beta": 71.76, "gamma": 78.68}, "sites": [["N", "2i", 0.1639, 0.2291, 0.2677], ["H", "2i", 0.0395, 0.872, 0.6198], ["H", "2i", 0.0425, 0.3549, 0.8777], ["H", "2i", 0.0434, 0.1716, 0.4636], ["H", "2i", 0.0553, 0.7097, 0.635], ["H", "2i", 0.106, 0.42, 0.595], ["H", "2i", 0.1303, 0.0808, 0.2057], ["H", "2i", 0.1347, 0.1151, 0.7727], ["H", "2i", 0.213, 0.438, 0.626], ["H", "2i", 0.2164, 0.2154, 0.0854], ["H", "2i", 0.216, 0.6166, 0.9852], ["H", "2i", 0.2713, 0.9312, 0.9189], ["H", "2i", 0.3159, 0.0968, 0.1834], ["H", "2i", 0.3494, 0.3475, 0.1734], ["H", "2i", 0.4287, 0.7814, 0.6811], ["H", "2i", 0.4833, 0.9726, 0.7197], ["Gd", "2i", 0.3681, 0.5602, 0.3467], ["C", "2i", 0.0156, 0.2025, 0.3784], ["C", "2i", 0.0253, 0.4133, 0.927], ["C", "2i", 0.0801, 0.0691, 0.864], ["C", "2i", 0.0826, 0.889, 0.0889], ["C", "2i", 0.1296, 0.5698, 0.991], ["C", "2i", 0.1548, 0.4823, 0.9176], ["C", "2i", 0.162, 0.9589, 0.9518], ["C", "2i", 0.1746, 0.768, 0.1801], ["C", "2i", 0.2106, 0.1486, 0.1778], ["C", "2i", 0.2576, 0.328, 0.2477], ["C", "2i", 0.3211, 0.4611, 0.8309], ["C", "2i", 0.4316, 0.7652, 0.4474], ["C", "2i", 0.4572, 0.8688, 0.6085], ["C", "2i", 0.4674, 0.8856, 0.4764], ["C", "2i", 0.49, 0.9836, 0.6313], ["O", "2i", 0.1022, 0.7004, 0.3045], ["O", "2i", 0.1819, 0.4573, 0.568], ["O", "2i", 0.2306, 0.3961, 0.3216], ["O", "2i", 0.3217, 0.735, 0.1311], ["O", "2i", 0.3431, 0.3811, 0.7642], ["O", "2i", 0.3689, 0.7978, 0.3509], ["O", "2i", 0.4369, 0.5234, 0.825], ["O", "2i", 0.4638, 0.6335, 0.5194]]}}, "measured": ["The calculation began from the structure of COD 2209414 (Acta Crystallographica E, 2006, doi:10.1107/S1600536806022884)."], "notes_on_the_results": {"notes": ["DFT reaches this structure both by itself and after a learned potential has taken the relaxation's first steps. No distortion of lower symmetry was looked for, except any that an order of spins or orbitals brings, so the crystal may be unstable against one.", "The lowest orders that were compared lie within 1 meV per magnetic atom of each other, so in this method the crystal would order only below about 10 K, if at all, unless other pairs of spins couple more strongly.", "Its volume ends 6% smaller than in the measured structure from which it began.", "Through its 9 O, Gd shares an edge with 1 Gd. That count leaves out N and C.", "The formation energy is relative to N₂ molecules, H₂ molecules, ferromagnetic hcp Gd, graphite and O₂ molecules.", "The magnetic order is undecided, since the lowest states are too close to rank with confidence.", "The band gap runs from the top of the valence bands at the zone-boundary point k = (0, 0.5, 0) in the majority spin to the bottom of the conduction bands at the zone-boundary point k = (0.5, 0, 0.5) in the other. The least direct gap within one spin lies at the zone-boundary point k = (0.5, 0, 0.5). Here k is in the reciprocal axes of the conventional cell."]}, "run_times": {"relaxation_and_ground_state": ["The learned potential PET-OMat, first guess at the structure, which DFT may not use (80 atoms): 63 s on 4 vCPUs (AMD EPYC).", "r²SCAN+rVV10 single point, 33 runs (spin-polarised): from 19 s (80 atoms, 12 k-points) to 84 s (80 atoms, 60 k-points) on 16 vCPUs (AMD EPYC), summing to 19 min.", "r²SCAN+rVV10 relaxation, 6 runs (spin-polarised): from 20 s (80 atoms, 12 k-points, 2 steps) to 4.9 min (160 atoms, 8 k-points, 18 steps) on 16 vCPUs (AMD EPYC), summing to 9.5 min.", "r²SCAN+rVV10 single point with band energies, 2 runs (80 atoms, 60 k-points, spin-polarised): 76 s (bands at 30 k-points) and 2.0 min (bands at 71 k-points) on 16 vCPUs (AMD EPYC).", "Together these used 8.4 vCPU-hours."]}}